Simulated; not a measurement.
{"formula": "ErCo2Si2", "space_group": "I4/mmm", "property": "vacancy", "of": {"defect": "Si vacancy", "charge": 0}, "method": {"name": "r²SCAN supercell, relaxed in a fixed cell", "program": "our DFT code", "known_error": "In 25 pure metals the vacancy's energy was 0.3 eV from the measured one on average and up to 1.1 eV off; no alloy or metallic compound was checked, and of magnetic compounds only two oxides, whose O vacancies were 0.3 and 0.9 eV too high."}, "notes": ["It is in a supercell of 60 atoms that repeats every 9.7 Å.", "The 4f electrons of Er are held in the core, so their moments are left out, and their number can't change beside a vacancy.", "In the compound the chemical potential of Si is at most its element's, and wherever it is lower, the vacancy costs less by as much.", "The remaining notes are on the crystal's structure and ground state.", "Er is calculated as trivalent, with its 4f electrons held in the core, so their moment and levels are left out. Its PAW file is pslibrary's, regenerated with an added f projector that was set by agreement with VASP."], "structure": {"cell": {"a": 3.828, "c": 9.656}, "sites": [["Er", "2a", 0, 0, 0], ["Co", "4d", 0, 0.5, 0.25], ["Si", "4e", 0, 0, 0.3718]], "relaxed_in": "r²SCAN", "starting_structure": "a measured one from the Crystallography Open Database"}, "values": {"formation_energy_with_its_atom_put_in_its_element_eV": 3.9, "the_same_with_no_atom_moved_eV": 4.02, "element_as": "Si (space group Fd-3m)", "change_of_net_moment_without_4f_moments_muB": 0.0}, "ground_state": {"method": "r²SCAN", "program": "our DFT code", "energy_above_hull_meV_per_atom": 0, "magnetic_order_without_4f_moments": "none"}, "notes_on_the_results": {"notes": ["Relaxing moves the nearest atoms: 4 Co by 0.04 Å inwards; 1 Si by 0.02 Å outwards.", "A learned potential (PET-OMat) gave DFT its first guess, and found no other low minimum by pushing the atoms around this vacancy."]}, "run_times": {"this_property": ["The learned potential PET-OMat, relaxations of a supercell with a vacancy (59 atoms, 1 defect position): 21 s on 16 vCPUs (Intel Xeon).", "Our DFT code, r²SCAN relaxation in a fixed cell, 2 runs (3×3×3 k-mesh, 4 steps): 53 s (59 atoms) and 84 s (60 atoms) on 16 vCPUs (Intel Xeon).", "Our DFT code, r²SCAN single point, 5 runs: from 30 s (5 atoms, 2,160 k-points) to 4.2 min (59 atoms, 3×3×3 k-mesh, spin-polarised) on 16 vCPUs, summing to 8.6 min.", "Our DFT code, r²SCAN single point (5 atoms, 324 k-points): 10 s on 4 vCPUs (Intel Xeon).", "Together these used 3.0 vCPU-hours.", "Its runs, timed or not, include those on the perfect crystal, but not any shared ones behind its element's energy."]}}